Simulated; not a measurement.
{"formula": "K2NaTaTe4", "space_group": "I-42m", "property": "spin–orbit splittings at the band edges", "method": {"name": "r²SCAN with spin–orbit coupling", "program": "dft", "known_error": "In our tests on 11 semiconductors with no atom heavier than tellurium, r²SCAN's split-off energies were typically 5% under the measured ones (in Carrier and Wei, arXiv:cond-mat/0403409), while its gaps are usually too narrow, and its spin splittings have had only one test against measurement (Sakano et al., arXiv:1205.3005)."}, "notes": ["The bands, and so the gap, were made self-consistent with spin–orbit coupling, with no atom moved.", "Coordinates of k are in the reciprocal axes of the conventional cell.", "The remaining notes are on the crystal's structure and ground state.", "The gap in r²SCAN+rVV10 is typically 20 to 30% too narrow, by our tests.", "With spin–orbit coupling a gap in r²SCAN+rVV10 is usually too narrow, so it needn't be nearer the real one than the gap without."], "values": {"r²SCAN_gap_without_the_coupling_eV": 1.32, "r²SCAN_gap_with_the_coupling_eV": 1.18, "valence_top_at": "zone-boundary point k = (1, 0, 0)", "conduction_bottom_at": "zone-boundary point k = (1, 0, 0)", "valence_split_off_energy_eV": 0.44, "valence_spin_splitting_meV": 0, "valence_spin_splitting_coefficient_α_eV_Å": 0.1, "conduction_spin_splitting_meV": 0, "conduction_spin_splitting_coefficient_α_eV_Å": 0.14}, "structure": {"cell": {"a": 8.551, "c": 7.748}, "sites": [["K", "4c", 0, 0.5, 0], ["Na", "2a", 0, 0, 0], ["Ta", "2b", 0, 0, 0.5], ["Te", "8i", 0.1753, 0.1753, 0.3003]], "relaxed_in": "r²SCAN+rVV10", "starting_structure": "a calculated one from the Alexandria database"}, "ground_state": {"method": "r²SCAN+rVV10", "program": "dft", "energy_above_hull_meV_per_atom": 16, "magnetic_order": "none"}, "notes_on_the_results": {"notes": ["Without the coupling, the valence edge at the zone-boundary point k = (1, 0, 0) has three levels within 182 meV. With it, the second pair of levels there lies 84 meV lower than the first, and the third 511 meV lower. That fits one threefold level which the crystal field has split, with a split-off energy of 441 meV, though the levels' orbitals weren't examined.", "Without the coupling, the conduction edge isn't a threefold level that lies clear of the other bands, so it gets no split-off energy.", "Spins at the valence edge: the band's two branches lie within 1 meV of each other. Near the zone-boundary point k = (1, 0, 0) they part by 2αk, with a linear coefficient α of 0.10 eV Å across [0 0 1] and next to nothing along it. The two branches carry next to no spin. What they have is about 1% of a full spin, and its share on one axis, 50%, doesn't count.", "Spins at the conduction edge: the band's two branches lie within 1 meV of each other. Near the zone-boundary point k = (1, 0, 0) they part by 2αk, with a linear coefficient α of 0.14 eV Å across [0 0 1] and next to nothing along it. The spins turn the opposite way to k as k goes round the point, in Dresselhaus's pattern. Their component along any one axis makes up at most 50% of their squared length, with each direction of k weighted by its splitting squared. Rashba's pattern makes up 0% of the spins' squared length, with the same weights."]}, "run_times": {"this_property": ["r²SCAN single point, 2 runs (8 atoms): 12 s (32 k-points) and 23 s (144 k-points) on 4 vCPUs (Intel Xeon).", "r²SCAN single point with band energies, 2 runs (8 atoms, 32 k-points): 13 s (bands at 3 k-points) and 18 s (bands at 36 k-points) on 4 vCPUs (Intel Xeon).", "r²SCAN+SOC single point with band energies (8 atoms, 32 k-points, with a search for the band edges over many further k-points): 42 s on 16 vCPUs (AMD EPYC).", "Together these used 16 vCPU-minutes."]}}